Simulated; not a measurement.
{"material": "HfGa₃ on ZnO(10-10)", "family": "contacts to zinc oxide and gallium oxide", "design": {"semiconductor": "ZnO", "face": "(10-10)", "contact": "HfGa3"}, "name": "HfGa₃ on ZnO(10-10)", "semiconductor": "ZnO", "semiconductor_face": "(10-10)", "contact": "HfGa3", "contact_structure": "relaxed from COD 1522705", "contact_space_group": "I4/mmm", "spin": "none, so any magnetic order is left out", "terminating_element": null, "segregated_element": null, "method": "Periodic cells of alternating semiconductor and contact, each with two interfaces and its own orientation of the contact, which takes the strain. The learned potential PET-MAD chose each cell's endings and arrangement. Our DFT code then relaxed all but the semiconductor's middle in r²SCAN (PAW, 480 eV). A barrier joins r²SCAN's Fermi level to the bulk's HSE06 band edges through the electrostatic potential in that middle, with spin–orbit coupling in the valence edge. It and the interface energy are means of the cell's two interfaces. The interface energy is against the bulk semiconductor and the strained contact, whose strain energy is the learned potential's, at the chemical potentials given, which are in the middle of any range that is left free, and against the pure element for any added atoms. That with no reservoir has each cell at the potentials that favour it least, of those that the two crystals allow. A relaxation has settled once its forces are under 0.12 eV/Å and the next step promises under 0.03 eV, or once they are under 0.35 eV/Å and two steps have gained under 0.03 eV.", "check_against_measurements": {"summary": "This method failed its comparison with measurements on such contacts. Against published electron barriers of 28 contacts on ZnO and β-Ga₂O₃, it was 0.57 eV off (root mean square), and 0.28 eV too low on average. The difference between two contacts was 0.75 eV off, which is worse than the 0.25 eV of predicting none, as it makes barriers vary with the metal far more than measured ones do. Compounds and interface energies are unchecked. That comparison came before the search was made to favour stoichiometric faces, and a rerun of most of its cases was still worse than predicting none. The calculated gaps of ZnO and β-Ga₂O₃ are only 2.50 and 4.19 eV, against a measured 3.35 (as quoted in Allen's thesis, University of Canterbury, 2008) and 4.88 (as quoted by Mock et al., Physical Review B 96, 245205, 2017), so hole barriers are probably too low. So these values are this method's, and aren't known to be a real contact's.", "properties": {}}, "notes": ["every interface is clean and at 0 K; the search lets the outer 3 to 4 Å of each crystal mix, which for a reactive metal can take up most or all of the contact, as that may be only 11 Å thick", "the search is short and can miss the lowest arrangement, and the barriers have no image lowering or band bending", "the k-mesh is shifted to leave out the zone's centre, so states at a band's very edge aren't sampled; a negative barrier means that the Fermi level lies in the band, and its size is rough", "VASP supplied the band edges' small steps from the k-mesh to the true extrema, and the spin–orbit shift", "in choosing the cells, any more or less O than a stoichiometric face has was priced at whichever end of the semiconductor's range of chemical potentials favours it least"], "caution": "Some of these results are doubtful; see the notes after them.", "electron_barrier_eV": -0.4, "hole_barrier_eV": 2.9, "hse06_band_gap_eV": 2.5, "interface_energy_J_per_m2": -1.03, "interface_energy_with_no_reservoir_J_per_m2": 0.52, "values_are": "means over the cells", "cells_without_a_result": 0, "barrier_standard_error_eV": 0.27, "barrier_standard_error_is": "from the 0.27 eV by which such a contact's cells usually scatter", "chemical_potentials_against_the_elements_eV": {"Zn": -1.64, "O": -1.64, "Hf": -0.82, "Ga": -0.28}, "cells": [{"contact_face": "(110)", "contact_strains_percent": [4.8, -1.6], "area_angstrom2": 50.8, "formula": "Ga30Hf14O48Zn44", "electron_barrier_eV": -0.4, "hole_barrier_eV": 2.9, "interface_energy_J_per_m2": -1.03, "rough_electron_barriers_at_the_semiconductors_upper_and_lower_faces_from_the_field_in_its_middle_eV": [-0.67, -0.13], "k_mesh": [6, 4, 1], "largest_force_eV_per_angstrom": 0.045, "relaxation_settled": true, "thickest_mixed_layer_angstrom": 1.8, "contact_atoms": 44, "contact_atoms_over_3.6_angstrom_from_the_semiconductors": 26, "structure_from_the_learned_potential": {"lattice_angstrom": [[0.0, 5.226, 0.0], [-9.716, 0.0, 0.0], [-3.192, -1.323, 37.692]], "species": ["Ga", "Ga", "Hf", "Hf", "Ga", "Ga", "Ga", "Ga", "Zn", "Zn", "Hf", "Hf", "O", "O", "O", "O", "O", "Zn", "Zn", "O", "Zn", "O", "Zn", "O", "Zn", "Zn", "O", "O", "O", "O", "Zn", "Zn", "Zn", "Zn", "O", "Zn", "O", "Zn", "O", "Zn", "O", "Zn", "O", "Zn", "O", "Zn", "O", "Zn", "O", "Zn", "O", "Zn", "O", "Zn", "O", "Zn", "O", "Zn", "O", "Zn", "O", "Zn", "O", "Zn", "O", "Zn", "O", "Zn", "O", "Zn", "O", "Zn", "O", "Zn", "O", "Zn", "O", "Zn", "O", "Zn", "O", "Zn", "Zn", "Zn", "O", "O", "O", "Zn", "Zn", "O", "O", "O", "Zn", "O", "Zn", "Zn", "Zn", "O", "O", "Hf", "O", "O", "O", "Hf", "Hf", "Ga", "Hf", "Ga", "Ga", "Ga", "Ga", "Ga", "Ga", "Hf", "Hf", "Ga", "Ga", "Ga", "Ga", "Ga", "Hf", "Hf", "Ga", "Ga", "Ga", "Ga", "Ga", "Ga", "Hf", "Hf", "Ga", "Ga", "Ga", "Ga", "Ga", "Ga"], "cartesian_positions_angstrom": [[-4.437, 5.204, -14.635], [-9.458, 2.834, -14.2], [-6.869, 3.922, -14.252], [-2.093, 1.448, -14.354], [-6.4, 1.225, -13.049], [-1.978, 4.045, -13.082], [-4.338, 2.877, -13.079], [-9.266, 5.345, -12.888], [-3.987, 0.384, -12.283], [-8.322, 2.374, -12.072], [-6.427, 4.434, -10.869], [-1.558, 0.75, -10.537], [-7.917, 3.138, -10.295], [-1.59, 2.674, -10.18], [-5.091, 3.189, -10.191], [-0.113, 0.146, -9.403], [-3.02, 0.129, -9.43], [-3.309, 3.344, -9.474], [-9.641, 3.369, -9.397], [-6.532, 0.38, -9.339], [-6.462, 2.23, -9.112], [-3.262, 3.229, -7.507], [-0.004, 0.047, -7.404], [-9.695, 3.24, -7.46], [-3.228, 0.029, -7.438], [-6.478, 5.08, -7.401], [-6.49, 3.124, -7.426], [-4.868, 0.592, -6.567], [-8.076, 0.593, -6.544], [-1.625, 0.657, -6.533], [-1.632, 2.644, -6.57], [-4.816, 2.575, -6.509], [-8.136, 2.57, -6.485], [-4.857, -0.001, -4.648], [-4.858, 3.245, -4.681], [-1.62, 0.002, -4.648], [-1.621, 3.25, -4.696], [-8.097, -0.003, -4.635], [-8.097, 3.247, -4.665], [-6.478, 2.62, -3.74], [-6.478, 0.64, -3.74], [-3.239, 2.62, -3.74], [-3.239, 0.64, -3.74], [0.0, 2.62, -3.74], [0.0, 0.64, -3.74], [-3.239, 0.008, -1.87], [-3.239, 3.253, -1.87], [0.0, 0.008, -1.87], [0.0, 3.253, -1.87], [-6.478, 0.008, -1.87], [-6.478, 3.253, -1.87], [-4.858, 2.62, -0.935], [-4.858, 0.64, -0.935], [-1.619, 2.62, -0.935], [-1.619, 0.64, -0.935], [-8.097, 2.62, -0.935], [-8.097, 0.64, -0.935], [-1.619, 0.008, 0.935], [-1.619, 3.253, 0.935], [-8.097, 0.008, 0.935], [-8.097, 3.253, 0.935], [-4.858, 0.008, 0.935], [-4.858, 3.253, 0.935], [-3.239, 2.62, 1.87], [-3.239, 0.64, 1.87], [0.0, 2.62, 1.87], [0.0, 0.64, 1.87], [-6.478, 2.62, 1.87], [-6.478, 0.64, 1.87], [0.0, 0.008, 3.74], [0.0, 3.253, 3.74], [-6.478, 0.008, 3.74], [-6.478, 3.253, 3.74], [-3.239, 0.008, 3.74], [-3.239, 3.253, 3.74], [-1.628, 2.586, 4.57], [-1.612, 0.622, 4.681], [-8.078, 2.623, 4.633], [-8.101, 0.644, 4.714], [-4.868, 2.598, 4.645], [-4.861, 0.618, 4.699], [-1.594, 5.171, 6.513], [-4.898, 5.168, 6.542], [-8.071, 5.252, 6.567], [-1.635, 3.205, 6.488], [-4.907, 3.187, 6.563], [-8.049, 3.273, 6.585], [-9.706, 2.516, 7.086], [-3.25, 2.471, 7.271], [-3.23, 0.453, 7.416], [-0.026, 0.658, 7.489], [-6.449, 0.633, 7.54], [-6.48, 2.604, 7.57], [-3.208, 2.398, 9.223], [-2.983, 0.392, 9.34], [-7.036, 0.103, 9.361], [-9.367, 0.594, 9.484], [-6.49, 3.4, 9.533], [-1.326, 5.034, 10.117], [-4.603, 2.892, 10.43], [-9.608, 2.455, 10.53], [-4.141, 4.786, 10.714], [-5.94, 1.29, 10.713], [-7.679, 2.402, 11.077], [-1.021, 3.755, 11.512], [-8.202, 4.841, 12.32], [-5.189, 0.27, 12.387], [-3.021, 2.072, 12.566], [-5.322, 2.901, 13.626], [-7.568, 1.475, 13.874], [-0.425, 0.085, 13.922], [-2.791, 4.13, 14.003], [-0.286, 2.629, 14.927], [-7.608, 4.031, 15.124], [-2.769, 1.403, 15.22], [-5.262, 0.252, 15.159], [-7.651, 1.401, 16.521], [-2.745, 3.964, 16.585], [-0.283, 0.061, 16.567], [-5.17, 2.754, 16.499], [-0.334, 2.7, 17.892], [-5.193, 0.109, 17.885], [-2.661, 1.249, 17.932], [-7.59, 3.944, 17.793], [-0.315, 0.125, 19.254], [-5.166, 2.71, 19.196], [-2.799, 3.986, 19.332], [-7.636, 1.412, 19.231], [-2.762, 1.4, 20.686], [-7.615, 4.031, 20.445], [-5.217, 0.158, 20.612], [-0.438, 2.887, 20.672], [-2.791, 4.045, 22.097], [-7.63, 1.378, 21.874], [-5.215, 2.75, 21.908], [-0.308, 0.11, 22.012]]}, "structure_relaxed_in_r2scan": {"lattice_angstrom": [[0.0, 5.226, 0.0], [-9.716, 0.0, 0.0], [-3.178, -1.414, 37.832]], "species": ["Ga", "Ga", "Hf", "Hf", "Ga", "Ga", "Ga", "Ga", "Zn", "Zn", "Hf", "Hf", "O", "O", "O", "O", "O", "Zn", "Zn", "O", "Zn", "O", "Zn", "O", "Zn", "Zn", "O", "O", "O", "O", "Zn", "Zn", "Zn", "Zn", "O", "Zn", "O", "Zn", "O", "Zn", "O", "Zn", "O", "Zn", "O", "Zn", "O", "Zn", "O", "Zn", "O", "Zn", "O", "Zn", "O", "Zn", "O", "Zn", "O", "Zn", "O", "Zn", "O", "Zn", "O", "Zn", "O", "Zn", "O", "Zn", "O", "Zn", "O", "Zn", "O", "Zn", "O", "Zn", "O", "Zn", "O", "Zn", "Zn", "Zn", "O", "O", "O", "Zn", "Zn", "O", "O", "O", "Zn", "O", "Zn", "Zn", "Zn", "O", "O", "Hf", "O", "O", "O", "Hf", "Hf", "Ga", "Hf", "Ga", "Ga", "Ga", "Ga", "Ga", "Ga", "Hf", "Hf", "Ga", "Ga", "Ga", "Ga", "Ga", "Hf", "Hf", "Ga", "Ga", "Ga", "Ga", "Ga", "Ga", "Hf", "Hf", "Ga", "Ga", "Ga", "Ga", "Ga", "Ga"], "cartesian_positions_angstrom": [[-4.452, 5.298, -14.74], [-9.505, 2.926, -14.352], [-6.895, 4.014, -14.366], [-2.136, 1.546, -14.483], [-6.442, 1.317, -13.126], [-1.988, 4.188, -13.177], [-4.322, 2.942, -13.161], [-9.229, 5.458, -12.892], [-4.062, 0.407, -12.33], [-8.356, 2.628, -12.19], [-6.358, 4.474, -10.881], [-1.544, 0.74, -10.549], [-7.899, 3.187, -10.342], [-1.571, 2.657, -10.188], [-5.078, 3.218, -10.153], [-0.106, 0.158, -9.398], [-2.974, 0.126, -9.401], [-3.283, 3.353, -9.486], [-9.617, 3.388, -9.429], [-6.527, 0.4, -9.342], [-6.487, 2.254, -9.149], [-3.256, 3.228, -7.498], [-0.004, 0.054, -7.425], [-9.69, 3.242, -7.475], [-3.223, 0.031, -7.448], [-6.48, 5.084, -7.428], [-6.496, 3.128, -7.426], [-4.868, 0.59, -6.566], [-8.077, 0.594, -6.541], [-1.618, 0.657, -6.521], [-1.625, 2.641, -6.583], [-4.822, 2.576, -6.527], [-8.136, 2.572, -6.494], [-4.856, -0.002, -4.662], [-4.858, 3.243, -4.678], [-1.62, -0.001, -4.655], [-1.619, 3.247, -4.692], [-8.098, -0.003, -4.648], [-8.098, 3.247, -4.659], [-6.478, 2.62, -3.74], [-6.478, 0.64, -3.74], [-3.239, 2.62, -3.74], [-3.239, 0.64, -3.74], [0.0, 2.62, -3.74], [0.0, 0.64, -3.74], [-3.239, 0.008, -1.87], [-3.239, 3.253, -1.87], [0.0, 0.008, -1.87], [0.0, 3.253, -1.87], [-6.478, 0.008, -1.87], [-6.478, 3.253, -1.87], [-4.858, 2.62, -0.935], [-4.858, 0.64, -0.935], [-1.619, 2.62, -0.935], [-1.619, 0.64, -0.935], [-8.097, 2.62, -0.935], [-8.097, 0.64, -0.935], [-1.619, 0.008, 0.935], [-1.619, 3.253, 0.935], [-8.097, 0.008, 0.935], [-8.097, 3.253, 0.935], [-4.858, 0.008, 0.935], [-4.858, 3.253, 0.935], [-3.239, 2.62, 1.87], [-3.239, 0.64, 1.87], [0.0, 2.62, 1.87], [0.0, 0.64, 1.87], [-6.478, 2.62, 1.87], [-6.478, 0.64, 1.87], [0.0, 0.008, 3.74], [0.0, 3.253, 3.74], [-6.478, 0.008, 3.74], [-6.478, 3.253, 3.74], [-3.239, 0.008, 3.74], [-3.239, 3.253, 3.74], [-1.627, 2.587, 4.589], [-1.613, 0.622, 4.675], [-8.079, 2.624, 4.652], [-8.1, 0.644, 4.708], [-4.869, 2.596, 4.658], [-4.86, 0.618, 4.69], [-1.585, 5.174, 6.526], [-4.898, 5.17, 6.551], [-8.085, 5.265, 6.585], [-1.628, 3.207, 6.493], [-4.905, 3.189, 6.561], [-8.061, 3.278, 6.58], [-9.707, 2.53, 7.161], [-3.248, 2.475, 7.285], [-3.228, 0.46, 7.416], [-0.028, 0.66, 7.516], [-6.452, 0.641, 7.53], [-6.489, 2.606, 7.573], [-3.176, 2.413, 9.233], [-2.947, 0.422, 9.348], [-7.026, 0.096, 9.377], [-9.361, 0.606, 9.543], [-6.475, 3.396, 9.487], [-1.316, 5.004, 10.128], [-4.586, 2.916, 10.424], [-9.583, 2.47, 10.558], [-4.144, 4.808, 10.676], [-5.941, 1.313, 10.7], [-7.649, 2.477, 11.085], [-0.962, 3.773, 11.549], [-8.196, 4.918, 12.288], [-5.213, 0.275, 12.336], [-3.051, 2.064, 12.576], [-5.397, 2.922, 13.556], [-7.594, 1.503, 13.891], [-0.452, 0.122, 13.91], [-2.837, 4.128, 13.981], [-0.345, 2.68, 14.966], [-7.666, 4.056, 15.108], [-2.801, 1.397, 15.216], [-5.28, 0.191, 15.123], [-7.663, 1.414, 16.524], [-2.747, 3.972, 16.571], [-0.311, 0.105, 16.59], [-5.192, 2.753, 16.487], [-0.342, 2.713, 17.908], [-5.2, 0.112, 17.891], [-2.723, 1.327, 17.938], [-7.606, 3.972, 17.789], [-0.325, 0.128, 19.289], [-5.18, 2.717, 19.203], [-2.782, 4.012, 19.363], [-7.634, 1.434, 19.234], [-2.754, 1.408, 20.702], [-7.619, 4.042, 20.46], [-5.2, 0.146, 20.613], [-0.364, 2.756, 20.688], [-2.752, 4.059, 22.167], [-7.624, 1.378, 21.891], [-5.215, 2.763, 21.955], [-0.31, 0.081, 22.059]]}}], "notes_on_the_results": {"notes": ["in cell 1 one or more of the contact's atoms have at least four O neighbours, as in their oxide, which the mixed layer's thickness can miss; the barrier is that of this reacted interface", "at electron barriers under 0.37 eV the Fermi level is inside r²SCAN's own conduction band, whose electrons may hold the barrier up", "in its cell the two crystals have mixed, so the interface isn't abrupt: the barrier there is that of the mixed layer found, and not of the contact's own crystal and face, and the interface energy includes the heat of that reaction, as far as this thin cell and short search let it go", "the search could add or remove atoms at the chemical potentials given, as if from a reservoir, and the interface energy includes what that gained; had the two crystals been their only source, with pure elements left over, the same cells would give 0.52 J/m², or less if those elements reacted in turn"]}, "run_times": ["structure search with the learned potential PET-MAD (136 atoms): 606 s on 16 vCPUs (AMD EPYC).", "r²SCAN relaxation in our DFT code (136 atoms): 331 s on 16 vCPUs (AMD EPYC).", "r²SCAN single point in our DFT code (136 atoms): 1,459 s on 16 vCPUs (AMD EPYC)."]}